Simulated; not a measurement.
{"formula": "RhIr2Pt2", "space_group": "C2/m", "property": "orbital make-up of the electronic states", "method": {"name": "r²SCAN, with Löwdin's projections of the states", "program": "our DFT code", "known_error": "In our tests on 61 crystals, our DFT code and VASP agreed within 0.05 eV on a centre and 1 point on a share nine times in ten, but another choice of orbitals often changes a share by 10 to 60% of itself, and typically moves a centre by 0.1 eV, or by 0.3 for an early metal's d and 0.7 for a metal's p."}, "notes": ["Our DFT code projects the states on free atoms' orbitals, made orthogonal by Löwdin's method, and our own script averages over energy, so counts and shares are approximate.", "A shell's centre is the mean energy of the middle 80% of its filled states, over all its element's atoms, and its marks are the means around their 10% and 90% points. Its count includes its share of the bonds, so a formally empty shell has one too.", "Energies are from the Fermi level, and states are counted down to −12 eV. A shell may have gaps between its marks, so its centre is a mean and needn't be a level. Weight in a distant band can pull a mark far out, and the centre too.", "Densities of states are of both spins, and are converged to about 5%, except beside narrow peaks and in dips. Those at the Fermi level are averaged over about 0.1 eV, so beside a steep edge they take in its tail.", "The rest of the states lies in shells that aren't named, such as most elements' outer s, or in no orbital, as between the atoms. Most metals' empty p shells aren't projected on, so their neighbours' counts and shares take in part of that weight.", "These states are calculated without spin–orbit coupling, which would split Ir 5d and Pt 5d."], "structure": {"cell": {"a": 8.655, "b": 3.869, "c": 6.124, "beta": 134.96}, "sites": [["Rh", "2a", 0, 0, 0], ["Ir", "4i", 0.1992, 0, 0.5943], ["Pt", "4i", 0.4014, 0, 0.2004]], "relaxed_in": "r²SCAN", "starting_structure": "a calculated one from the Alexandria database"}, "values": {"filled_shells": {"Rh 4d": {"electrons_per_atom": 8.2, "centre_eV": -3.08, "lower_mark_eV": -6.2, "upper_mark_eV": -0.6}, "Ir 5d": {"electrons_per_atom": 7.8, "centre_eV": -3.61, "lower_mark_eV": -6.6, "upper_mark_eV": -0.7}, "Pt 5d": {"electrons_per_atom": 8.8, "centre_eV": -4.09, "lower_mark_eV": -6.7, "upper_mark_eV": -1.1}}, "states_at_the_fermi_level_per_eV_per_atom": 1.14, "mean_states_per_eV_per_atom_in_ranges_from_the_fermi_level": {"−1.5 to 0 eV": 1.03, "−0.3 to 0 eV": 1.12, "0 to 0.3 eV": 1.36, "0 to 1.5 eV": 0.89}, "shares_at_the_fermi_level_percent": {"Ir 5d": 40, "Pt 5d": 32, "Rh 4d": 24, "the rest": 5}, "states_at_the_fermi_level_per_eV_per_atom_of_its_element": {"Rh 4d": 1.36, "Ir 5d": 1.14, "Pt 5d": 0.9}}, "ground_state": {"method": "r²SCAN", "program": "our DFT code", "energy_above_hull_meV_per_atom": 53, "magnetic_order": "none"}, "notes_on_the_results": {"notes": ["Within 1.5 eV of the Fermi level the density of states, per eV and atom and averaged over about 0.1 eV, is highest (1.45) at +0.50 eV. Within 1.5 eV of the Fermi level it is lowest (0.26) at the upper end of that range."]}, "run_times": {"this_property": ["Our DFT code, r²SCAN single point with density of states (5 atoms, 11×11×11 k-mesh, 20×20×20 k-mesh for the density of states): 36 s on 16 vCPUs (AMD EPYC)."]}}